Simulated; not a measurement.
{"step": "MoH* + H* → Mo* + H2*", "face": "Mo₅Si₃(110)", "about": "Part of a network of reactions for the thermal atomic layer deposition of Mo5Si3 on itself. The slab was cut from the crystal at rev-vdW-DF2's lattice (a = 9.661, c = 4.905 Å), and is 6.8 Å thick, with its lowest 39% of atoms held and Si outermost. In rev-vdW-DF2 it had the lowest surface energy of 18 endings of 3 low-index faces that aren't polar, each in its smallest cell, at chemical potentials midway between those of the film's equilibria with its two neighbouring solids. In rev-vdW-DF2's tests of this slab with Cl, CO and an adatom, a finer k-mesh than the energies' moved an energy of adsorption by up to 0.01 eV (0.7%), a wider cell (where the site was the same) by 0.010 eV (0.5%), and more held layers by 0.11 eV (5.8%), where the percentages are of those energies' mean size.", "method": "Plane-wave PAW DFT in our DFT code. rev-vdW-DF2 made the structures and vibrations, from starts that learned potentials proposed, and r²SCAN+rVV10, optB88-vdW and RPBE are single points on those structures. optB88-vdW is close kin to rev-vdW-DF2, so their agreement shows little, and RPBE has no dispersion, so it binds large fragments too weakly. A star marks what is adsorbed. Each fragment is alone in its cell on a clean face, where a film that grows is crowded and rough. Energies are electronic, with no zero-point energy unless they say so. The slab is Mo30Si24, with its lowest 21 atoms held, in a cell of 1.01 nm² by 27.5 Å, with a dipole correction. Its k-mesh is 2×2 shifted for structures and 3×3 for energies, which are extrapolated from a Gaussian smearing of 0.2 eV. Each energy had a search for lower electronic states. rev-vdW-DF2's also tested for a magnet, and the other methods have spin only where it found one. Wavenumbers are with the slab held still, so by the reduced mass the stretch of a bond to one of its atoms is too low, by up to about half where that atom is much the lighter. Reactants and products are each at their lowest found, and apart, from runs that aren't among those timed here. For a metal complex that any cycle doses, a whole silane, H2, O2, O3 and N2O, that is only among the forms in which it lands from the gas. Atoms count as bonded within 1.22 times the sum of their covalent radii plus 0.1 Å, and hollows of different stacking aren't told apart.", "search": "The learned potential PET-MAD began 18 scans and 40 guesses with the bonds half made, and refined the lowest, which it also tried at 24 other places. Another learned potential climbed from 32 copies of the lowest tops. DFT tried 1 of the lowest paths, and a lower one may exist. Moves between sites and conformers are taken to be faster than the step. One calculator jumped between all these structures, which is the likely cause of any warning on its trajectory's energy.", "known_errors": ["Against 15 barriers of small molecules on Ru, Rh, Ir and NiAl, derived from measurements (three are those of functionals that match molecular beams, one of them RPBE), the mean absolute error was 0.41 eV (46% of the mean size) in rev-vdW-DF2, 0.50 (55%) in r²SCAN+rVV10, 0.35 (39%) in optB88-vdW and 0.16 (18%) in RPBE. On average rev-vdW-DF2 put the 7 from the gas 0.56 eV (77%) too low, the 5 splittings on the surface 0.29 eV (31%) too low and the 3 recombinations 0.28 eV (22%) too high. In rev-vdW-DF2, 29 differences between them of over 0.2 eV (0.87 on average) were 58% off, and 86% had the right sign. So rev-vdW-DF2 missed our pass mark (0.2 eV and 25%, with differences under 50% off and 85% right in sign). RPBE met it. Trends between faces are barely tested. No measured case had a halogen, a precursor or a large ligand, or was on Mo or a silicide.", "In all 26 whole reactions that were checked against tabulated enthalpies (of metal halides, carbonyls and RuO₄), all four methods put the way from the gaseous precursor to the film too far uphill, by a mean 1.6 to 1.9 eV a molecule (47% to 57% of the mean size). Their spread doesn't show this error, and how it's shared among the steps is unknown.", "A random 162 steps were searched again on PET-MAD alone, about three times as hard and from another seed. In rev-vdW-DF2 its top was over 0.1 eV lower (about 14% of a typical barrier) in 24, and that much higher in 11. Only 10 of the lower ones were converged saddles that lead to the products, and those were at most 0.5 eV lower.", "As a test of the program alone, VASP made r²SCAN+rVV10 single points on the same structures for 1099 steps of smaller fragments without spin. Its barriers differed from our DFT code's by a mean 0.004 eV (0.6% of their mean size), and by at most 0.03."], "outcome": "On the lowest proposed path DFT couldn't converge this step's saddle, so the barrier is only an estimate, which may be too high or too low. The top is no stationary point: DFT relaxed it with its reacting coordinates held where PET-MAD's path was highest, and with springs on any other bond within the adsorbate that was about to part. ", "reaction_energy_eV": {"rev-vdW-DF2": 1.07, "r²SCAN+rVV10": 1.23, "optB88-vdW": 1.02, "RPBE": 0.9, "range": "0.33 eV, 31% of their mean size (0.21 eV without RPBE)", "signs": "agree"}, "in_rev-vdW-DF2": {"apart": {"MoH*": "Mo to 3 Mo and 3 Si; H to 1 Mo", "H*": "H to 2 Mo", "Mo*": "Mo to 3 Mo and 3 Si", "H2*": "no bond to the slab"}, "at_the_top": {"bonds_to_the_slab_Å": {"Mo1–Si(s)": [2.38, 2.39, 2.42], "Mo1–Mo(s)": [2.84, 2.89, 3.03], "H2–Mo(s)": [1.82, 2.16], "H3–Mo(s)": [1.77]}, "bader_charge_e": -0.29, "bader_charges_e": {"Mo1": 0.02, "H2": -0.16, "H3": -0.15}, "work_function_eV": {"clean": 4.92, "with_it": 4.43}, "d_band_centre_of_the_bonded_atoms_when_clean_eV": -0.34, "largest_move_of_a_slab_atom_Å": 0.19, "wavenumbers_cm-1": "468i 117 183 208 351 509 685 1570 1754", "structure_Å": "Mo1 0.00 0.00 0.68; H2 -3.21 0.61 0.52; H3 -3.99 -0.02 0.89; Mo(s) 0.54 0.70 -2.03; Si(s) -1.19 -1.16 -1.02; Mo(s) -1.99 1.59 -0.96; Mo(s) 1.56 -1.79 -0.97; Si(s) 2.22 0.66 0.08; Si(s) 0.36 2.32 0.10; Mo(s) -3.87 -0.41 -0.83"}}, "notes": ["In rev-vdW-DF2, r²SCAN+rVV10 the top lies below the reactants or the products, so the barrier is only the rise to the higher of those."], "run_times": ["a search for a fragment's poses with the learned potential PET-MAD (56 atoms): 121 s on 16 vCPUs (AMD EPYC).", "a search for a step's saddles with the learned potential PET-MAD (57 atoms): 1,391 s on 16 vCPUs (AMD EPYC).", "rev-vdW-DF2 search for a saddle and its ends in our DFT code, with the learned potential PET-MAD choosing the steps (57 atoms): 2,662 s on 16 vCPUs (Intel Xeon).", "rev-vdW-DF2 relaxation of a slab in our DFT code (54 atoms): 20 s on 16 vCPUs (AMD EPYC).", "rev-vdW-DF2 single point on a slab in our DFT code, with a search for lower electronic states, 3 runs (54 to 57 atoms): 19 to 332 s each on 16 vCPUs (AMD EPYC, Intel Xeon).", "r²SCAN+rVV10 single point on a slab in our DFT code, with a search for lower electronic states, 2 runs (54 to 57 atoms): 106 to 111 s each on 16 vCPUs (AMD EPYC, Intel Xeon).", "optB88-vdW single point on a slab in our DFT code, with a search for lower electronic states, 2 runs (54 to 57 atoms): 41 to 79 s each on 16 vCPUs (AMD EPYC, Intel Xeon).", "RPBE single point on a slab in our DFT code, with a search for lower electronic states, 2 runs (54 to 57 atoms): 41 to 48 s each on 16 vCPUs (AMD EPYC, Intel Xeon).", "searches for saddles and their ends with a learned potential, and not DFT (57 atoms): 5 s on one shared H100.", "rev-vdW-DF2 force constants of an adsorbate by finite differences in our DFT code (57 atoms): 491 s on 16 vCPUs (Intel Xeon)."]}